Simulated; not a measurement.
{"formula": "LiBrF6", "space_group": "C2/m", "property": "electric field gradients and quadrupole couplings", "method": {"name": "r²SCAN+rVV10", "program": "dft", "known_error": "In our tests on 74 crystals, 83 quadrupole couplings of various elements lay typically 10% from the measured ones, and within 25% four times in five, though small ones can be far off."}, "notes": ["The gradients are for atoms at rest. Vzz is the tensor's principal value of largest size. A coupling is the size of eQVzz/h, for the isotope's tabulated quadrupole moment Q (Stone, IAEA, INDC(NDS)-0833, 2021). A site's number counts its element's sites in the structure's order.", "The remaining notes are on the crystal's structure and ground state.", "The gap of a halide in r²SCAN+rVV10 is typically 25 to 35% too narrow, by our tests."], "structure": {"cell": {"a": 4.901, "b": 8.411, "c": 4.883, "beta": 104.02}, "sites": [["Li", "2a", 0, 0, 0], ["Br", "2d", 0, 0.5, 0.5], ["F", "4i", 0.2502, 0, 0.735], ["F", "8j", 0.2249, 0.3489, 0.7364]], "relaxed_in": "r²SCAN+rVV10", "starting_structure": "a calculated one from the Alexandria database"}, "values": {"sites": {"Li": {"Vzz_1e21_V_per_m2": 0.014, "asymmetry": 0.22, "isotope": "7Li", "quadrupole_coupling_size_MHz": 0.013, "highest_NQR_line_MHz": 0.007}, "Br": {"Vzz_1e21_V_per_m2": 4.67, "asymmetry": 0.39, "Vzz_axis": "towards a neighbouring F", "isotope": "79Br", "quadrupole_coupling_size_MHz": 34.8, "highest_NQR_line_MHz": 17.8}, "F1": {"Vzz_1e21_V_per_m2": 21.1, "asymmetry": 0.01}, "F2": {"Vzz_1e21_V_per_m2": 20.0, "asymmetry": 0.13}}}, "ground_state": {"method": "r²SCAN+rVV10", "program": "dft", "energy_above_hull_meV_per_atom": 58, "magnetic_order": "none"}, "notes_on_the_results": {"notes": ["By Löwdin's projections, Br's p orbital along the axis of Vzz holds 0.89 electrons, and the two across it 0.92 each on average. These counts move charge from anions to cations, so they compare only between sites with like neighbours, and to about 0.03 electron. In our tests an imbalance of under 0.2 electron followed the gradient poorly.", "The remaining notes are on the crystal's structure and ground state.", "An estimate puts this formula's other structure higher. It rests on a stored DFT result in the DFT code's r²SCAN, shifted by a fit to the scale of the DFT code's r²SCAN+rVV10. Only the shift depends on a structure that a learned potential relaxed."]}, "run_times": {"this_property": ["r²SCAN+rVV10 single point with electric field gradients (8 atoms, 432 k-points): 24 s on 4 vCPUs (Intel Xeon).", "r²SCAN+rVV10 single point (8 atoms, 432 k-points): 20 s on 4 vCPUs (Intel Xeon).", "Together these used 2.9 vCPU-minutes."]}}